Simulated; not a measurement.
{"formula": "BaF2", "space_group": "Fm-3m", "property": "the optical frequencies, with the atoms that move in each", "method": {"name": "lattice dynamics at Γ, starting from the crystal as relaxed in PBE", "program": "our DFT code", "run_in": "PBE", "as_run": ["Our DFT code calculated the vibrations at Γ by perturbation theory in PBE, for the relaxed crystal."], "in_general": "The harmonic frequencies at the zone centre of the primitive cell are calculated in the ground state's own method and magnetic order, for a metal or an insulator. They leave out the longitudinal shift, anharmonicity and the rest of the zone, so they can't show that a crystal is stable. Against 15 or more crystals' measurements, r²SCAN's and HSE06's highest frequency was typically 2 or 3% off, more if soft. Our DFT code gives the force constants, or VASP the forces on displaced atoms, from which our own scripts take them. The scripts impose the crystal's symmetry and the acoustic sum rule, and find the modes."}, "notes": ["Our DFT code calculated the vibrations at Γ by perturbation theory in PBE, for the relaxed crystal."], "structure": {"cell": {"a": 6.247}, "sites": [["Ba", "4a", 0, 0, 0], ["F", "8c", 0.25, 0.25, 0.25]], "relaxed_in": "PBE", "starting_structure": "a measured one from the Crystallography Open Database"}, "values": {"lowest_optical_vibration_at_Γ_in_cm⁻¹": 164, "highest_vibration_at_Γ_without_the_longitudinal_shift_in_cm⁻¹": 230}, "notes_on_the_results": {"notes": ["Optical vibrations at Γ in cm⁻¹, each with the element that has the largest share of its kinetic energy: 164 (×3, 78% F), 230 (×3, 100% F). In a polar crystal these are the transverse frequencies.", "Each element's frequency in cm⁻¹, if one of its atoms moved in every primitive cell, all in step, with the other atoms held, as a root mean square over sites and directions: Ba 76 and F 192. The root mean square of all the frequencies at Γ, with the three acoustic ones as zero, is 163 cm⁻¹."]}, "run_times": {"this_calculation": ["Our DFT code, PBE DFPT Γ-point phonons with their ground state (3 atoms, 5×5×5 k-mesh): 7 s on 4 vCPUs (Intel Xeon)."]}}